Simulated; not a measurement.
{"formula": "Ba3Cu2Sc2O5S2", "space_group": "I4/mmm", "property": "lattice thermal conductivity", "of": {"temperature_K": 300}, "method": {"name": "the phonons' Boltzmann equation with three-phonon, four-phonon and isotope scattering, and wave-like tunnelling between branches, on forces from r²SCAN", "program": "The DFT code, phono3py 4.13 and FourPhonon 1.3, with our own scripts for the force constants", "known_error": "In our tests near 300 K, some in PBEsol, crystals that were too anharmonic for this method or had imaginary modes came out at 0.3 to 4 times the measured value."}, "notes": ["The crystal is taken as perfectly ordered, and any mixing of its elements on one kind of site, as in a solid solution, would usually lower the conductivity, and greatly if their masses differ widely.", "An element's sites are numbered in the order in which the structure lists them.", "Wavevectors q are in the reciprocal axes of the conventional cell.", "The remaining notes are on the crystal's structure and ground state.", "r²SCAN puts Cu's and Ag's filled d levels too high, so such a compound's gap is typically 0.8 to 1.5 eV too narrow, and can close."], "caution": "Some of these results are doubtful; see the notes after them.", "values": {"conductivity_W_per_m_K": null}, "structure": {"cell": {"a": 4.136, "c": 27.257}, "sites": [["Ba", "2a", 0, 0, 0], ["Ba", "4e", 0, 0, 0.1462], ["Cu", "4d", 0, 0.5, 0.25], ["Sc", "4e", 0, 0, 0.4272], ["O", "2b", 0, 0, 0.5], ["O", "8g", 0, 0.5, 0.0832], ["S", "4e", 0, 0, 0.2969]], "relaxed_in": "r²SCAN", "starting_structure": "a calculated one from the Open Quantum Materials Database"}, "ground_state": {"method": "r²SCAN", "program": "dft", "energy_above_hull_meV_per_atom": 27, "magnetic_order": "none"}, "notes_on_the_results": {"notes": ["The conductivity isn't settled, since at 300 K the calculated widths of its phonons are on average 13.9% of their frequencies, and we trust this perturbation theory only up to 8%. Without four-phonon scattering, whose calculated rates are unsure once they are so high, the mean width would be 8.2%. The fitted force constants give no imaginary phonon.", "The solution itself came to 1.49 W/(m K), as a mean over directions. That and the figures below may be far off, and count as no values. In our tests, crystals that were too anharmonic mostly came out at 0.4 to 0.9 times their measured conductivities, but CuI at 4 times. The force constants were fitted to the forces in 72 randomly displaced supercells, with Born charges found by perturbation theory with r²SCAN.", "By direction, the solution came to 1.83 W/(m K) in the plane of a and b, and 0.82 along c.", "The heat capacity is 2.18 MJ/(m³ K). In displacements as large as classical thermal motion's, the cubic forces are 16% of the harmonic ones. The strongest bonds set that figure, which says little of a loosely held atom. Over all the modes, most of which carry little heat, the phonons' widths are on average 13.9% of their frequencies, and would be 8.2% without four-phonon scattering. Four-phonon collisions make 20% of the scattering of those that carry the heat.", "Half of the heat is carried by phonons below 242 cm⁻¹, and nine tenths below 408, in a spectrum that reaches 771 and whose widest gap runs from 667 to 713. Half is carried by free paths of over 2.3 nm, in modes that hold 5.3% of the heat capacity. Half is carried by phonons that are faster than 2.5 km/s, and half by those that live longer than 0.98 ps. These medians follow whichever modes still carry the heat, so more scattering can raise them. Those figures are of the mean over directions. In the worst one, half of the heat is carried by modes that hold 0.03% of the heat capacity, and the carriers' velocities have a median component that way of 3.1 km/s, and their lifetimes a median of 28 ps. In the best, those are 4.1%, 2.1 km/s and 0.95 ps.", "By frequency, in steps of 50 cm⁻¹ from zero, the shares of the heat are 22, 10, 5, 4, 9, 14, 16, 8, 5 and 2%, with 5% above 500. By branch, counted from the lowest at each wavevector, the first 6 carry 8, 8, 6, 0, 0 and 1%, and the other 36 together 76%.", "These are the 8 modes with the largest shares of the heat on this mesh of 486 wavevectors, each with its number of equivalent wavevectors, its frequency, speed and lifetime, and their joint share: branch 3 at q = (0, 0, 1/3), ×2, 17 cm⁻¹, 4.2 km/s, 62 ps, 5.1%; branch 2 at q = (1/9, 0, 1/3), ×8, 32 cm⁻¹, 2.7 km/s, 7.0 ps, 2.4%; branch 1 at q = (1/9, 0, 1/3), ×8, 26 cm⁻¹, 2.5 km/s, 6.9 ps, 2.1%; branch 2 at q = (1/9, 0, 0), ×4, 30 cm⁻¹, 2.8 km/s, 9.1 ps, 2.0%; branch 1 at q = (0, 0, 1/3), ×2, 13 cm⁻¹, 3.1 km/s, 37 ps, 1.7%; branch 2 at q = (0, 0, 1/3), ×2, 13 cm⁻¹, 3.1 km/s, 37 ps, 1.7%; branch 1 at q = (1/9, 0, 0), ×4, 27 cm⁻¹, 2.7 km/s, 6.9 ps, 1.5%; branch 31 at q = (4/9, 1/3, 2/3), ×16, 333 cm⁻¹, 4.2 km/s, 0.98 ps, 0.8%. The modes nearest Γ also stand for the longer waves that the mesh misses, so their shares, and those of the lowest frequencies, depend on the mesh. The four-phonon rates are sampled at random, so the lifetime and share of a mode that is scattered mostly that way can be far off.", "It would be 33% higher without four-phonon scattering, the same with one isotope of each element, and 1% lower by relaxation times, which treat every collision as resisting the flow. Tunnelling between modes gives 22% of it, or 0.32 W/(m K), which is left out of the shares of the heat above. In grains of 100 nm, whose walls scatter every phonon, it is 1.39 W/(m K), or 93% as much. That includes 0.32 W/(m K) of tunnelling, which was calculated again with the walls' scattering added to the modes' widths. Of the heat in those grains, tunnelling aside, half is carried below 267 cm⁻¹ and nine tenths below 410, and the lowest three branches carry 17%. With tunnelling, the conductivity within such a grain is 1.77 W/(m K) along a, 1.77 along b and 0.63 along c. Tunnelling isn't calculated again for the mean values without four-phonon scattering and with one isotope of each element, but is held at 0.32 W/(m K).", "By the fitted force constants, the lowest optical mode at Γ is 42 cm⁻¹, moving the atoms mostly perpendicular to c, with 86% of its kinetic energy on Cu and 12% on S; and the lowest mode of the waves that double the cell, at the zone-boundary point q = (0, 0, 1), is 34 cm⁻¹, moving the atoms mostly perpendicular to c, with 57% of its kinetic energy on Ba (29% on Ba2 and 27% on Ba1), 15% on Cu, 13% on Sc and 11% on O. Under 40 cm⁻¹ the fit can be off by tens of cm⁻¹, and can hide a weak instability. A mode can be low because its atoms are heavy, so these shares needn't show which atom is held most loosely.", "At 300 K its phonons are strongly damped. Heat then also shifts their frequencies, which is left out, and can change the value by a third or more.", "A separate calculation of its harmonic spectrum, by frozen waves, found no imaginary mode at its own wavevectors."]}, "run_times": {"this_property": ["Drawing of randomly displaced supercells: 1 s on 4 vCPUs (AMD EPYC).", "r²SCAN single point, 18 runs: from 11 s (42 atoms, 12 k-points) to 32 s (70 atoms, 2×2×2 k-mesh) on 16 vCPUs (AMD EPYC), summing to 4.3 min.", "r²SCAN single point, 58 runs: from 8 s (42 atoms, 3 k-points) to 35 s (70 atoms, 3 k-points) on 4 vCPUs (AMD EPYC), summing to 23 min.", "r²SCAN DFPT permittivity and Born charges with their ground state (14 atoms, 81 k-points, further k-points of its own for the field's response): 17 s on 16 vCPUs (AMD EPYC).", "phono3py and FourPhonon, phonon Boltzmann transport with three-phonon scattering and randomly sampled four-phonon processes, after a fit of force constants to given forces (14 atoms, 486 three-phonon q-points): 3.9 min on 16 vCPUs (AMD EPYC).", "Together these used 3.8 vCPU-hours."]}}